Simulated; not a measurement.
{"material": "amorphous Si₅₀Ti₅₀ oxide", "family": "optical oxide films and glasses", "design": {"base": "Ti", "second": "Si", "second_percent": 50, "third": null, "third_percent": 0, "fourth": null, "fourth_percent": 0}, "nominal_atomic_percent": {"O": 66.67, "Si": 16.67, "Ti": 16.67}, "method": "One cell of this glass, which learned potentials quenched from the melt and DFT then relaxed. One cell's values scatter about the glass's. Springs kept the hot anions from pairing. So fast a quench leaves more disorder than a real glass has, and the composition may really crystallise or unmix. VASP then calculated the cells in r²SCAN+rVV10 at one k-point, without spin. A cell counts as relaxed if no force is over 0.15 eV/Å. A learned potential proposes how the ions follow a strain or a field, and directions in which it slides are pinned. That can leave one cell's modulus a fifth too high. The moduli are Voigt's averages, an upper bound. Neighbours are counted within 1.32 times the cation's usual distance to its three nearest anions, and their means are over the cations. The mean bond length averages each kind of bond's median. The formation energy is from the elements' crystals and molecules, whose runs had their own cutoff and k-meshes, with no correction. The electrons' responses are plain r²SCAN's. The spectrum is of independent electrons on a finer mesh, with the empty bands raised by HSE06's shift. Tauc's line is fitted where α is 30,000 to 200,000 per cm, and no gap is given where it ends well below the cells' lowest transitions. The index is at 633 nm, from ε∞ in a finite field, with that spectrum's dispersion.", "check_against_measurements": {"summary": "Against measurements on dense films and bulk glasses of oxides and oxynitrides, this method's mean error, and its root-mean-square error in a change, were: density 1% low and 5% (45 cases); Young's modulus 18% low and 21% (29 cases); index 1% high and 3% (34 cases); dielectric constant κ 3% low and 37% (76 cases); Tauc gap 13% low and 23% (31 cases, and 1 with no value). Over amorphous materials of all sorts, they were 1% high and 2% for 50 bond lengths, and 1% high and 13% for 53 coordination numbers. No formation energy or thermal conductivity was compared.", "properties": {"density": {"bar": "met", "least_change_taken_as_resolved": "12%"}, "Young's modulus": {"bar": "missed, with an error in a change of 21% (23% among films), against a bar of 11% and 64% for predicting no change", "least_change_taken_as_resolved": "26%"}, "refractive index": {"bar": "missed, with an error in a change of 4.1% among films, against a bar of 3.5% and 19% for predicting no change", "least_change_taken_as_resolved": "7%"}, "dielectric constant κ": {"bar": "missed, with an error in a change of 37% (45% among films), against a bar of 15% and 90% for predicting no change", "least_change_taken_as_resolved": "57%"}, "Tauc gap": {"bar": "missed, with an error in a change of 23%, against a bar of 9% and 39% for predicting no change", "least_change_taken_as_resolved": "26%"}, "mean bond length": {"bar": "missed, with an error in a change of 2.7% among films, against a bar of 2% and 22% for predicting no change", "least_change_taken_as_resolved": "4%"}, "mean coordination number": {"bar": "missed, with an error in a change of 13% (15% among films), against a bar of 10% and 69% for predicting no change", "least_change_taken_as_resolved": "17%"}}}, "atoms_in_the_cell": {"O": 68, "Si": 17, "Ti": 17}, "density_g_per_cm3": 2.82, "youngs_modulus_gpa": 62.935, "mean_coordination": 4.382, "mean_bond_length_angstrom": 1.739, "formation_energy_ev_per_atom": -3.09, "static_dielectric_constant": 8.218, "refractive_index": 1.827, "tauc_gap_ev": 4.661, "bulk_modulus_gpa": 47.788, "shear_modulus_gpa": 24.574, "electronic_dielectric_constant": 3.217, "hse06_gap_between_levels_at_gamma_ev": 4.218, "failures": [], "structure_from_the_learned_potential": {"cubic_cell_side_angstrom": 11.195, "positions_angstrom": {"O": [[10.315, 4.355, 10.143], [2.217, 0.509, 2.56], [9.392, 9.951, 5.842], [6.016, 8.969, 4.312], [0.014, 1.93, 0.087], [10.277, 6.131, 0.942], [7.582, 9.96, 10.25], [1.12, 5.732, 7.466], [3.41, 5.315, 8.765], [2.164, 0.766, 9.739], [0.828, 9.57, 5.858], [1.919, 2.994, 3.498], [1.28, 9.493, 10.989], [6.395, 0.898, 9.317], [6.27, 2.246, 0.451], [5.022, 10.426, 10.849], [1.695, 7.084, 1.876], [4.634, 2.736, 9.656], [6.949, 11.194, 5.601], [8.827, 5.094, 7.686], [8.619, 2.035, 5.609], [9.03, 8.744, 1.01], [4.737, 7.705, 6.275], [7.527, 4.039, 2.426], [3.41, 2.083, 7.319], [6.919, 7.581, 10.996], [8.017, 6.937, 2.658], [6.603, 9.53, 1.469], [11.134, 0.071, 4.128], [3.615, 4.351, 5.35], [11.129, 11.166, 1.555], [3.86, 1.225, 4.561], [5.785, 9.826, 8.292], [1.401, 9.369, 3.28], [1.051, 8.348, 8.271], [10.482, 7.711, 3.048], [5.748, 5.404, 10.05], [1.151, 5.387, 3.988], [10.042, 4.965, 3.384], [8.521, 9.425, 3.508], [4.729, 11.075, 2.316], [3.696, 6.346, 0.074], [3.433, 9.485, 4.883], [10.775, 10.512, 9.572], [4.064, 8.708, 1.455], [2.537, 3.13, 0.102], [10.105, 7.211, 6.478], [4.106, 2.367, 2.237], [10.601, 2.352, 2.754], [8.786, 1.454, 1.198], [7.161, 6.907, 8.404], [9.773, 2.579, 7.931], [3.469, 5.17, 2.592], [6.973, 1.597, 3.54], [4.683, 7.54, 9.057], [10.953, 3.167, 5.526], [7.313, 3.229, 9.382], [7.396, 8.237, 6.443], [1.255, 5.559, 10.227], [8.325, 5.537, 10.364], [0.895, 4.356, 1.552], [7.885, 5.709, 5.212], [4.032, 7.184, 3.786], [1.874, 7.409, 5.283], [10.206, 7.28, 9.808], [1.562, 3.473, 8.886], [10.88, 0.759, 6.558], [5.973, 2.475, 5.841]], "Si": [[10.041, 2.139, 6.405], [5.061, 9.948, 1.222], [9.912, 5.912, 10.61], [10.364, 1.498, 1.432], [9.018, 8.233, 2.58], [4.643, 8.367, 4.786], [3.743, 0.965, 2.964], [7.024, 6.376, 9.945], [7.136, 1.534, 5.167], [10.78, 10.657, 5.611], [1.808, 5.096, 8.775], [6.148, 2.325, 10.029], [0.886, 10.858, 2.893], [1.912, 8.976, 4.77], [7.582, 8.962, 0.323], [6.165, 10.566, 9.678], [4.323, 6.156, 9.802]], "Ti": [[8.285, 5.353, 3.457], [7.319, 2.324, 1.922], [0.223, 3.594, 3.839], [3.451, 7.032, 1.722], [0.891, 3.834, 11.021], [2.992, 2.264, 9.1], [0.781, 0.065, 10.675], [2.767, 3.563, 1.977], [7.649, 9.592, 5.116], [4.161, 2.564, 5.754], [8.93, 3.832, 8.896], [0.154, 8.766, 9.768], [2.913, 5.675, 4.38], [5.783, 8.13, 7.702], [0.649, 7.361, 6.813], [8.389, 6.595, 6.706], [0.155, 6.24, 2.416]]}}, "structure_relaxed_by_dft": {"cubic_cell_side_angstrom": 11.189, "positions_angstrom": {"O": [[10.315, 4.335, 10.141], [2.193, 0.543, 2.578], [9.381, 9.937, 5.871], [6.02, 8.976, 4.31], [0.004, 1.929, 0.088], [10.263, 6.13, 0.943], [7.573, 9.948, 10.235], [1.116, 5.717, 7.457], [3.4, 5.311, 8.767], [2.158, 0.746, 9.717], [0.823, 9.554, 5.846], [1.944, 3.026, 3.53], [1.254, 9.491, 10.963], [6.383, 0.904, 9.312], [6.264, 2.261, 0.445], [5.016, 10.42, 10.828], [1.696, 7.08, 1.879], [4.611, 2.746, 9.645], [6.937, 0.004, 5.634], [8.853, 5.083, 7.679], [8.623, 2.03, 5.605], [9.03, 8.757, 1.013], [4.739, 7.678, 6.267], [7.531, 4.035, 2.431], [3.4, 2.079, 7.287], [6.936, 7.559, 10.996], [8.019, 6.955, 2.675], [6.591, 9.518, 1.463], [11.087, 0.031, 4.104], [3.642, 4.377, 5.365], [11.12, 11.15, 1.54], [3.874, 1.225, 4.563], [5.784, 9.819, 8.267], [1.427, 9.364, 3.266], [1.057, 8.353, 8.247], [10.485, 7.73, 3.058], [5.748, 5.388, 10.053], [1.152, 5.399, 3.977], [10.036, 4.969, 3.391], [8.522, 9.458, 3.512], [4.701, 11.069, 2.297], [3.688, 6.306, 0.085], [3.439, 9.487, 4.897], [10.761, 10.516, 9.539], [4.047, 8.703, 1.437], [2.525, 3.12, 0.131], [10.097, 7.209, 6.451], [4.111, 2.378, 2.247], [10.638, 2.338, 2.757], [8.772, 1.455, 1.217], [7.164, 6.888, 8.394], [9.775, 2.555, 7.94], [3.488, 5.177, 2.608], [6.954, 1.592, 3.551], [4.697, 7.53, 9.066], [10.953, 3.18, 5.536], [7.29, 3.245, 9.358], [7.401, 8.222, 6.441], [1.229, 5.554, 10.225], [8.337, 5.518, 10.346], [0.884, 4.358, 1.569], [7.867, 5.69, 5.21], [4.036, 7.193, 3.775], [1.883, 7.404, 5.278], [10.198, 7.274, 9.785], [1.564, 3.458, 8.892], [10.898, 0.759, 6.536], [5.978, 2.503, 5.845]], "Si": [[10.042, 2.135, 6.404], [5.05, 9.94, 1.21], [9.922, 5.904, 10.599], [10.356, 1.489, 1.439], [9.018, 8.257, 2.589], [4.648, 8.369, 4.788], [3.734, 0.971, 2.966], [7.029, 6.356, 9.937], [7.129, 1.535, 5.179], [10.767, 10.64, 5.605], [1.798, 5.084, 8.777], [6.132, 2.336, 10.017], [0.879, 10.844, 2.885], [1.919, 8.974, 4.766], [7.578, 8.953, 0.32], [6.161, 10.558, 9.657], [4.325, 6.143, 9.805]], "Ti": [[8.276, 5.358, 3.457], [7.3, 2.324, 1.932], [0.227, 3.602, 3.844], [3.452, 7.025, 1.724], [0.884, 3.814, 11.039], [2.988, 2.24, 9.06], [0.772, 0.066, 10.649], [2.776, 3.578, 1.989], [7.647, 9.596, 5.13], [4.167, 2.582, 5.737], [8.928, 3.816, 8.891], [0.139, 8.767, 9.732], [2.914, 5.682, 4.389], [5.789, 8.117, 7.693], [0.648, 7.347, 6.802], [8.387, 6.58, 6.701], [0.15, 6.251, 2.421]]}}, "run_times": ["melt and quench on the learned potential PET-MAD-S 1.6 (with VASP's single points, to correct its pressure), 6 runs (102 atoms): 4,018 to 7,160 s each on 4 vCPUs (AMD EPYC, Intel Xeon).", "r²SCAN+rVV10 relaxation in VASP, 6 runs (102 atoms): 560 to 3,394 s each on 16 vCPUs (AMD EPYC, Intel Xeon).", "r²SCAN response to a field in VASP, 4 runs (102 atoms): 904 to 2,586 s each on 16 vCPUs (AMD EPYC, Intel Xeon).", "r²SCAN+rVV10 force constants in VASP, 4 runs (102 atoms): 724 to 992 s each on 16 vCPUs (AMD EPYC, Intel Xeon).", "r²SCAN+rVV10 elastic constants in VASP, 6 runs (102 atoms): 1,266 to 1,731 s each on 16 vCPUs (AMD EPYC, Intel Xeon).", "HSE06 levels in VASP, 4 runs (102 atoms): 173 to 267 s each on 16 vCPUs (AMD EPYC).", "r²SCAN optical spectrum in VASP, 4 runs (102 atoms): 593 to 902 s each on 16 vCPUs (AMD EPYC, Intel Xeon).", "r²SCAN response to a field in VASP (again, by damped steps, as the Born charges had missed their sum rule), 2 runs (102 atoms): 1,893 to 3,681 s each on 16 vCPUs (AMD EPYC, Intel Xeon)."]}